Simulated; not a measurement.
{"formula": "Sr2InNbO6", "space_group": "P2_1/c", "property": "point defect", "of": {"defect": "F on O's site", "site": ["O", "4e", 0.2579, 0.7257, 0.4623]}, "method": {"name": "r²SCAN supercell at one k-point, searched from several starting structures in PBEsol, corrected for its size, and set against HSE06's band edges", "program": "VASP 6.6.1, with our DFT code for the band edges and the permittivity, and pydefect 0.10.1 for the correction", "known_error": "Twenty donors' levels were 0.15 eV from measured ones on average, but the seven deeper than 0.1 eV were 0.4 off and the worst 1.4; formation energies were 0.5 eV off for Schottky and Frenkel pairs, nearly all in halides, and a like calculation of neutral oxygen vacancies was 0.8 eV off."}, "notes": ["Only the nearest neighbours are listed, so longer bonds may be left out. In such a compound of Nb, HSE06's gap may be too wide as well as too narrow, and the levels' depths err with it. The edges' error also passes into the formation energies of charged states, and of those with a shallow or localised carrier.", "The remaining notes are on the crystal's structure and ground state.", "In a wide-gap oxide of Ti, V, Nb, Ta, Mo or W, the gap in r²SCAN is typically 0 to 15% below the measured edge of absorption, by our tests."], "caution": "The crystal's structure or ground state is in some doubt; see the notes after the results.", "values": {"host_band_gap_eV": 5.28, "stable_charges": [1, 0], "further_charges_may_be_stable": true, "transition_levels": [{"charges": "+1/0", "above_valence_band_eV": 4.25, "below_conduction_band_eV": 1.03, "kind": "electron localised at the defect"}], "formation_energy_with_fermi_level_at_valence_band_top_eV": {"+1": -2.55, "0": 1.69, "-1": 7.2}, "formation_energy_with_fermi_level_in_mid_gap_eV": 0.09, "growth_for_these_energies": {"favours_the_defect": "most", "chemical_potentials_from_elements_at_0_K_eV": {"F": -4.54, "O": -3.09}, "in_equilibrium_with": ["elemental In", "solid SrF₂ from the Materials Project", "solid InO from Alexandria", "solid Sr₂Nb₂O₇ from the Materials Project"]}, "unpaired_electrons": {"+1": 0, "0": 1}, "capture_of_a_carrier": {"charge_before": 0, "captures": "hole", "zero_phonon_line_eV": 4.25, "relaxation_energy_eV": 0.97, "mean_phonon_energy_meV": 77, "huang_rhys_factor": 12.6, "classical_barrier_to_nonradiative_capture_eV": 2.77, "emission_peak_if_radiative_eV": 3.28, "emission_width_at_300_K_eV": 0.68}}, "structure": {"cell": {"a": 5.734, "b": 5.769, "c": 9.947, "beta": 125.29}, "sites": [["Sr", "4e", 0.2435, 0.0303, 0.7496], ["In", "2a", 0, 0, 0], ["Nb", "2d", 0.5, 0, 0.5], ["O", "4e", 0.1909, 0.206, 0.4646], ["O", "4e", 0.2579, 0.7257, 0.4623], ["O", "4e", 0.33, 0.0162, 0.2605]], "relaxed_in": "r²SCAN", "starting_structure": "a measured one from the Crystallography Open Database"}, "ground_state": {"method": "r²SCAN", "program": "our DFT code", "energy_above_hull_meV_per_atom": 0, "magnetic_order": "none"}, "notes_on_the_results": {"notes": ["Charges from +1 to −1 were calculated, in a supercell of 80 atoms whose images lie 11.5 Å apart. There, at one mean-value k-point, away from Γ, VASP relaxed 13 defect structures with PBEsol, and then, with r²SCAN, the best at each charge that the defect held. A relaxation stops, often at its first step in the second functional, once it is predicted to gain under 4 meV more in the first or 8 meV in the second, and that gain is counted. One that runs out of steps may have up to 50 meV left. The size correction (after Kumagai and Oba) uses a static permittivity of 23 to 26 by axis. Of three sites it is on the one that is lowest at a charge of +1, by 0.00 and 0.04 eV in PBEsol. Its other charges were started only there, and on another site its levels may differ.", "Aligned by the mean electrostatic potential, HSE06's valence-band top lies 0.75 eV below r²SCAN's, and its conduction-band bottom 0.35 eV above r²SCAN's, whose gap is 4.18 eV with the supercell's settings. Unless it is said below, a deep level stays put while those edges move, so its depth changes by that edge's shift.", "At the level (+1/0) the electron is localised on a single Nb (one with 1 F and 5 O neighbours). Its energy is taken from the orbital that it fills, in the distorted cell with that orbital empty, since r²SCAN would spread it out, and moves with the conduction-band bottom from r²SCAN to HSE06. It isn't known whether the defect can turn negative, since no starting structure put a second electron into the first one's distortion.", "At a charge of +1, it has 1 In at 2.22 Å, 1 Nb at 2.25 Å and 3 Sr at 2.54 to 2.91 Å, where O had 1 Nb at 1.99 Å, 1 In at 2.16 Å and 3 Sr at 2.54 to 2.86 Å. At a charge of 0 the defect has the localised electron. 77% of its orbital is on one Nb. The Nb's 5 bonds to O, of 1.89 to 1.99 Å, lengthen by between 0.01 and 0.10 Å, and its bond to F, of 2.25 Å, shortens by 0.02 Å.", "At a charge of −1 it or the atoms near it can rearrange, but the best such structure that was found misses being stable by 0.23 eV where it comes nearest: it has 1 Nb at 2.09 Å, 2 Sr at 2.38 to 2.61 Å, 1 In at 2.50 Å and 1 O at 2.54 Å, where O had 1 Nb at 1.99 Å, 1 In at 2.16 Å and 1 Sr at 2.54 Å, and lies 0.6 Å off the site.", "At a charge of 0 the defect can capture a hole from the valence-band top, which frees 4.25 eV. The atoms then move, by 2.2 amu^½ Å in mass-weighted distance, and give 0.97 eV to phonons, so the emission peaks at 3.28 eV. Of that relaxation, 0.33 eV is the correction for the cell's size, mostly for the ions' polarisation beyond it. The motion and its forces are only those within the cell. By the forces that set off that motion, the phonons' mean energy is 77 meV, and so the Huang–Rhys factor is 13. That makes the band 0.64 eV wide at half its height in the cold, and 0.68 eV at 300 K. The two states' parabolas cross 2.8 eV up, which is the classical barrier to capture without light. Any error in HSE06's gap passes into these energies. Stiff modes rule the phonons' mean energy, so the Huang–Rhys factor is a lower bound. The hole is taken from its band's edge, though by this method it first traps itself in this crystal, by 0.59 eV, which would lower the zero-phonon line by as much. In our tests in GaN, this method's emission peaks were 0.15 to 0.9 eV too low.", "By this method an electron also traps itself in the perfect crystal, by 0.60 eV, so no more than the rest of its depth binds it to the defect.", "F₂ and O₂ are taken as no richer than at 1000 K and 1 bar, and all else is at 0 K. With the Fermi level less than 2.55 eV above the valence-band top its energy is below zero, so it would form until it had pushed the Fermi level back.", "The remaining notes are on the crystal's structure and ground state.", "Learned potentials relaxed some other structures of this formula and put them higher, and DFT didn't calculate them, so one may still be lower."]}, "run_times": {"this_property": ["Our DFT code, r²SCAN single point (20 atoms, 36 k-points): 15 s on 4 vCPUs (AMD EPYC).", "Our DFT code, HSE06 single point with band energies (20 atoms, 24 k-points, bands at 5 k-points): 77 s on 16 vCPUs (AMD EPYC).", "Our DFT code, r²SCAN single point with band energies (20 atoms, 64 k-points, bands at 4 k-points): 15 s on 4 vCPUs (AMD EPYC).", "Our DFT code, r²SCAN DFPT Γ-point phonons, permittivity and Born charges with their ground state (20 atoms, 36 k-points, further k-points of its own for the field's response): 1.8 min on 16 vCPUs (Intel Xeon).", "pydefect, finite-size charge corrections, 16 runs: 2 to 4 s each on 4 vCPUs (AMD EPYC), summing to 50 s.", "Its runs, timed or not, include those on the perfect crystal, and any on an element, but not those behind its hull of competing phases."]}}